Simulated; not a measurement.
{"formula": "CePt", "space_group": "Cmcm", "property": "phonon-limited electrical resistivity", "method": {"name": "An attempt at harmonic phonons and their coupling to each spin's electrons by linear response in PBEsol, without spin–orbit coupling, and then at the Boltzmann equation with the spins held as they came out, whose result our own script scales to the converged plasma energies", "program": "dft"}, "notes": ["Magnons and disorder of the spins are left out. They add to the resistivity and mix the two spins' currents, the more so the nearer the ordering temperature is, which isn't calculated here. PBEsol treats the f electrons of Ce as ordinary band electrons, which is wrong where they are nearly localised. Spin–orbit coupling, which mixes the spins, is left out too, and may matter with Ce and Pt.", "These numbers are for spins that are held in order, which can itself make directions differ. If the real crystal orders only below 300 K, or not at all, then at 300 K its current isn't polarised, and any disordered moments may scatter more than the phonons do.", "It's in PBEsol since we don't run r²SCAN's linear response on magnets.", "The remaining notes are on the crystal's structure and ground state.", "r²SCAN leaves the 4f electron of trivalent Ce at the Fermi level, which can make an insulator a metal. A partly filled 4f shell has several states in r²SCAN, and a calculation can end in one that is up to 0.1 eV per atom above the lowest.", "r²SCAN can give a metal moments that are too large, or that the real one lacks, and can choose the wrong order."], "caution": "Some of these results are doubtful; see the notes after them.", "structure": {"cell": {"a": 3.899, "b": 11.183, "c": 4.423}, "sites": [["Ce", "4c", 0, 0.1367, 0.25], ["Pt", "4c", 0, 0.4077, 0.25]], "relaxed_in": "r²SCAN", "starting_structure": "a measured one from the Crystallography Open Database"}, "values": {"resistivity_300K_microohm_cm": null}, "ground_state": {"method": "r²SCAN", "program": "dft", "energy_above_hull_meV_per_atom": 0, "magnetic_order": "ferromagnetic", "kind_of_order_is_decided_in_this_method": false}, "notes_on_the_results": {"notes": ["No value is given. PBEsol loses or turns 62% of its moments, so the response would be of another state than the ground state's. Either state may be the real one.", "Its moments change by 100% with the smearing and k-points of the linear response, so they are too fragile for it. The run's numbers follow all the same. They may be far off.", "The DFT code relaxed the crystal again in PBEsol, starting from the ground state's magnetic order, where its volume is 6.6% smaller. The moments within its atoms' spheres are 61% below the ground state's, and its net moment is 0.41 μB per formula unit, against the ground state's 1.08. Linear response gave its harmonic phonons and their coupling to each spin's electrons, on a mesh that stands for a supercell 11 Å wide.", "With the spins held as they came out, the Boltzmann equation gives a perfect crystal 27.7 μΩ cm from phonons at 300 K, as the inverse of its mean conductivity. It is 29.3 along a, 30.8 along b and 24.0 along c. The mean free path, weighted by the current, is 4.35 nm.", "Carriers, in PBEsol: those of each spin have a plasma energy of 2.33 eV and 1.31 states per eV per atom, with λ = 0.24 and λ_tr = 0.28. λ_tr counts each collision by how much it turns the current.", "The two spins conduct alike along every direction, so the current isn't polarised.", "By Drude's formula, the resistivity is scaled from the plasma energies on the Fermi surface's mesh to the converged ones. On half as many points along each axis of that mesh, it differs by up to 4%. For any spin that carries much of the current, the full mesh's density of states is within 3% of the converged one. The phonons' own mesh wasn't refined. The phonons were calculated directly at none of the wavevectors that would double the primitive cell, so an instability there could be missed.", "The remaining notes are on the crystal's structure and ground state.", "Learned potentials relaxed some other structures of this formula and put them higher, and DFT didn't calculate them, so one may still be lower.", "The magnetic order is undecided, since the lowest states are too close to rank with confidence.", "Spin–orbit coupling takes the ground state's density of states at the Fermi level from 1.84 to 2.60 per eV per atom. So large a change may come from a sharp peak, and is then unreliable."], "on_the_method": {"known_error": "It leaves out magnons and disorder of the spins, and in our tests it gave 0.24 to 0.79 times the measured resistivities of seven magnets that are ordered at 300 K, and Fe's current a polarisation of 21%, against 77% measured in a film (arXiv:2412.20531), but no crystal in those tests has f electrons among its bands. Those runs had passed the checks that this one failed."}}, "run_times": {"this_property": ["PBEsol single point (4 atoms, 100 k-points, spin-polarised): 6 s on 4 vCPUs (AMD EPYC).", "PBEsol relaxation (4 atoms, 420 k-points, spin-polarised, 6 steps): 17 s on 4 vCPUs (AMD EPYC).", "PBEsol relaxation (4 atoms, 2,340 k-points, spin-polarised, 5 steps): 23 s on 16 vCPUs (AMD EPYC).", "PBEsol DFPT electron–phonon coupling with its ground state and Boltzmann resistivity (4 atoms, 9×9×9 k-mesh, 3×3×3 q-mesh, 22×22×22 fine k- and q-mesh, spin-polarised): 79 min on 60 vCPUs (Intel Xeon).", "Together these used 80 vCPU-hours."]}}